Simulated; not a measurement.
{"formula": "Nb2Mn4Zn3C3", "space_group": "C2/c", "property": "orbital make-up of the electronic states", "method": {"name": "r²SCAN, with Löwdin's projections of the states", "program": "our DFT code", "known_error": "In our tests on 61 crystals, our DFT code and VASP agreed within 0.05 eV on a centre and 1 point on a share nine times in ten, but another choice of orbitals often changes a share by 10 to 60% of itself, and typically moves a centre by 0.1 eV, or by 0.3 for an early metal's d and 0.7 for a metal's p."}, "notes": ["Our DFT code projects the states on free atoms' orbitals, made orthogonal by Löwdin's method, and our own script averages over energy, so counts and shares are approximate.", "A shell's centre is the mean energy of the middle 80% of its filled states, over all its element's atoms, and its marks are the means around their 10% and 90% points. Its count includes its share of the bonds, so a formally empty shell has one too.", "In our tests against measurement (in arXiv:1505.05245 and arXiv:2007.11150), r²SCAN put the d states of Zn and Cd 1.6 to 3.2 eV too high.", "Energies are from the Fermi level, and states are counted down to −12 eV, or −17 for Nb 4d, Zn 3d and C 2p. A shell may have gaps between its marks, so its centre is a mean and needn't be a level. Weight in a distant band can pull a mark far out, and the centre too.", "Densities of states are of both spins, and are converged to about 5%, except beside narrow peaks and in dips. Those at the Fermi level are averaged over about 0.1 eV, so beside a steep edge they take in its tail.", "The rest of the states lies in shells that aren't named, such as most elements' outer s, or in no orbital, as between the atoms. Most metals' empty p shells aren't projected on, so their neighbours' counts and shares take in part of that weight.", "The remaining notes are on the crystal's structure and ground state.", "r²SCAN can give a metal moments that are too large, or that the real one lacks, and can choose the wrong order."], "values": {"filled_shells": {"Nb 4d": {"electrons_per_atom": 4.3, "centre_eV": -2.92, "lower_mark_eV": -7.9, "upper_mark_eV": -0.5}, "Mn 3d": {"electrons_per_atom": 5.7, "centre_eV": -2.79, "lower_mark_eV": -5.6, "upper_mark_eV": -0.8}, "Zn 3d": {"electrons_per_atom": 9.9, "centre_eV": -7.35, "lower_mark_eV": -7.9, "upper_mark_eV": -6.9}, "C 2p": {"electrons_per_atom": 3.4, "centre_eV": -4.76, "lower_mark_eV": -6.6, "upper_mark_eV": -2.1}}, "states_at_the_fermi_level_per_eV_per_atom": 0.33, "mean_states_per_eV_per_atom_in_ranges_from_the_fermi_level": {"−1.5 to 0 eV": 0.59, "−0.3 to 0 eV": 0.45, "0 to 0.3 eV": 0.37, "0 to 1.5 eV": 0.47}, "shares_at_the_fermi_level_percent": {"Mn 3d": 51, "Nb 4d": 26, "C 2p": 8, "Zn 3d": 1, "the rest": 14}, "states_at_the_fermi_level_per_eV_per_atom_of_its_element": {"Nb 4d": 0.52, "Mn 3d": 0.51, "Zn 3d": 0.011, "C 2p": 0.11}}, "structure": {"cell": {"a": 8.871, "b": 5.103, "c": 13.094, "beta": 102.99}, "sites": [["Nb", "8f", 0.0462, 0.0817, 0.8924], ["Mn", "8f", 0.1104, 0.4127, 0.0803], ["Mn", "8f", 0.2246, 0.4188, 0.4195], ["Zn", "4e", 0, 0.441, 0.25], ["Zn", "8f", 0.2382, 0.1542, 0.2506], ["C", "4c", 0.25, 0.25, 0], ["C", "8f", 0.0828, 0.2481, 0.5002]], "relaxed_in": "r²SCAN", "starting_structure": "a calculated one from the Open Quantum Materials Database"}, "ground_state": {"method": "r²SCAN", "program": "our DFT code", "energy_above_hull_meV_per_atom": 50, "magnetic_order": "antiferromagnetic"}, "notes_on_the_results": {"notes": ["Within 1.5 eV of the Fermi level the density of states, per eV and atom and averaged over about 0.1 eV, is highest (0.73) at −1.15 eV. It stays above half of that from −2.98 to −0.08 eV, which reaches beyond those 1.5 eV. Within 1.5 eV of the Fermi level it is lowest (0.33) at +0.05 eV."]}, "run_times": {"this_property": ["Our DFT code, r²SCAN single point with density of states (24 atoms, 192 k-points, 1,350-point k-mesh for the density of states, spin-polarised): 13 min on 16 vCPUs (Intel Xeon)."]}}